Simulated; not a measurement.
{"formula": "Rb2RuCl4F2", "space_group": "C2/m", "property": "relaxed structure and formation energy", "method": {"name": "r²SCAN+rVV10", "program": "dft"}, "notes": ["A learned potential took the relaxation's first steps, and DFT finished it. No distortion of lower symmetry was looked for, except any that an order of spins or orbitals brings, so the crystal may be unstable against one.", "The hull is built from a list of measured and predicted phases of these elements, in the same method. Most of those were relaxed by a learned potential and then loosely by DFT, which in a few left the potential's cell as it was.", "In our tests the cohesive energies of 22 transition metals missed by 0.4 eV per atom on average, and a compound carries its elements' errors in proportion.", "A label such as Cl1 counts that element's sites, in the structure's order.", "The formation energy is relative to bcc Rb, hcp Ru, Cl₂ molecules and F₂ molecules.", "Our list of phases has no other structure of this formula, so none was compared.", "Its gap is called direct or indirect in the zone of the magnetic cell, which is twice as large as the crystal's primitive cell and folds its bands.", "Without a U, the gap in r²SCAN+rVV10 of a compound with moments on an open d shell can be several times too narrow.", "The calculation leaves out spin–orbit coupling, which is strong on Ru, and can change or remove the moments, and with them the order and any gap.", "r²SCAN+rVV10 can choose the wrong magnetic order, or give one to a crystal that really has none."], "values": {"formation_energy_eV_per_atom": -1.923, "energy_above_hull_meV_per_atom": 8, "cohesive_energy_eV_per_atom": 3.63, "band_gap_eV": 0.81, "gap_is_direct": true, "least_direct_gap_eV": 0.81, "density_g_per_cm3": 3.43, "volume_Å3_per_atom": 24.33, "magnetic_order": "antiferromagnetic", "kind_of_order_is_decided_in_this_method": true, "net_moment_μB_per_formula_unit": 0.0, "dimensions_of_bonding": 3, "is_polar": false, "nearest_neighbours_Å": {"Ru–F": 1.89, "Ru–Cl": 2.35, "Rb–F": 2.98}, "neighbours": {"Rb": "2 F at 2.98 Å (89° apart) and 8 Cl at 3.34 to 3.42 Å", "Ru": "2 F at 1.89 Å (180° apart) and 4 Cl at 2.35 Å [RuF₂Cl₄ octahedron]", "Cl1": "1 Ru at 2.35 Å and 4 Rb (2 at 3.34 and 2 at 3.38 Å)", "Cl2": "1 Ru at 2.35 Å and 4 Rb (2 at 3.36 and 2 at 3.42 Å)", "F": "1 Ru at 1.89 Å and 2 Rb at 2.98 Å"}, "shortest_distances_of_other_pairs_Å": {"Rb–Ru": 3.95}, "lowest_mixture_of_other_formulas": [{"formula": "Rb2RuCl6", "space_group": "I4/mmm", "share_of_atoms": 0.667, "formation_energy_eV_per_atom": -1.579, "structure_is_by_analogy": true}, {"formula": "Rb2RuF6", "space_group": "P-3m1", "share_of_atoms": 0.333, "formation_energy_eV_per_atom": -2.638, "structure_is_from": "OQMD"}], "energy_above_that_mixture_meV_per_atom": 8}, "structure": {"cell": {"a": 9.077, "b": 9.842, "c": 6.664, "beta": 132.64}, "sites": [["Rb", "4g", 0, 0.2161, 0], ["Ru", "2c", 0, 0, 0.5], ["Cl", "4h", 0, 0.239, 0.5], ["Cl", "4i", 0.2808, 0, 0.9714], ["F", "4i", 0.1638, 0, 0.419]], "relaxed_in": "r²SCAN+rVV10", "before_relaxation": {"source": "a calculated one, made by putting other elements into a structure from the Materials Project or the Crystallography Open Database and relaxing it with the learned potential PET-OMat", "space_group": "C2/m", "cell": {"a": 9.639, "b": 10.12, "c": 6.939, "beta": 133.41}, "sites": [["Rb", "4g", 0, 0.2199, 0], ["Ru", "2c", 0, 0, 0.5], ["Cl", "4h", 0, 0.2332, 0.5], ["Cl", "4i", 0.2765, 0, 0.9567], ["F", "4i", 0.1488, 0, 0.41]]}}, "notes_on_the_results": {"on_the_method": {"known_error": "On compounds with a large volume per atom in our tests, it missed measured formation enthalpies by 0.06 eV per atom and volumes by 1.7% on average. Its competing phases and elements may have used any of our builds. Put on one zero, their energies agreed within 0.13 meV per atom in nine of ten, but about one magnetic run in fifty ended in another state."}}, "run_times": {"relaxation_and_ground_state": ["r²SCAN+rVV10 single point, 4 runs (9 atoms): from 7 s (90 k-points, spin-polarised, light settings) to 16 s (48 k-points, spin-polarised) on 4 vCPUs, summing to 38 s.", "r²SCAN+rVV10 single point, 11 runs (spin-polarised): from 5 s (18 atoms, 45 k-points, light settings) to 17 s (18 atoms, 48 k-points, light settings) on 16 vCPUs, summing to 86 s.", "r²SCAN+rVV10 relaxation (9 atoms, 72 k-points, spin-polarised, 6 steps): 12 s on 16 vCPUs (AMD EPYC).", "r²SCAN+rVV10 single point with band energies, 2 runs (18 atoms, 96 k-points, spin-polarised): 16 s (bands at 17 k-points) and 33 s (bands at 79 k-points) on 16 vCPUs (AMD EPYC).", "Together these used 42 vCPU-minutes."]}}